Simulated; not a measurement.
{"material": "anatase TiO₂ with 2 Y for Ti and 2 F for O in 8 formula units, in the lowest arrangement found, stress-free", "wanted": "its permittivity, soft modes and gap, as a capacitor's dielectric", "series": ["anatase TiO₂ with 2 M for Ti and 2 F for O in 8 formula units, in the lowest arrangement found, stress-free: M changes", "anatase TiO₂ with 2 Y for Ti in 8 formula units, made neutral, in the lowest arrangement found, stress-free: what makes it neutral changes", "anatase TiO₂ with n times 1 Y for Ti and 1 F for O, in the lowest arrangement found, stress-free: the share changes"], "method": "Plane-wave PAW DFT in VASP 6.6.1 (a patched build, r10), at 0 K and without spin, in a neutral periodic cell, Ti₆Y₂O₁₄F₂. It has a cutoff of 600 eV, mostly the GW potentials, a correction for Pulay stress, and 8 k-points, moved a quarter of a step off Γ. The learned potential PET-MAD relaxed all 90 distinct arrangements of the added and missing atoms. It then searched for distortions from 222 shaken starts, and PBEsol relaxed its lowest minimum. The arrangements had two searches, of which the second and longer favoured symmetric ones, and replaced the first only if PBEsol put it 3 meV per formula unit lower. Each functional relaxed the atoms and the lattice itself, and went on downhill wherever a vibration at Γ was unstable, alone or with a strain, whose stiffness was taken from the learned potential. So only distortions with this cell's period were tried. Force constants are by central differences: along all 69 directions in PBEsol, and along the soft and polar ones (15 in r²SCAN+rVV10 and 18 in the LDA) in the others, with PBEsol's between the rest. Optical permittivities and Born charges are by perturbation theory, which VASP doesn't have for meta-GGAs. So each permittivity that is labelled r²SCAN+rVV10 has that functional's structure and forces, but PBEsol's optical part and Born charges on that structure. For fields of 1 MV/cm, the atoms are relaxed at fixed strain under the field's forces on their zero-field Born charges, with the symmetry that the field leaves. Gaps are on a finer mesh through Γ. A hybrid's is for the r²SCAN+rVV10 structure, as PBEsol's gap there plus the hybrid's change from it on a coarse mesh. The dielectric-dependent hybrid is PBE0 with its share of exact exchange set to 1 over PBEsol's mean optical permittivity there.", "definitions": "Permittivities are relative and at fixed strain, for one domain with classical ions at 0 K, and have no part from moving walls, hopping defects or carriers. a, b and c are the conventional axes of the ideal anatase structure, as this cell deforms them. Where it shears them, values along a, b and c are along the three perpendicular directions that lie nearest to them. A mean is a third of the trace. A numerical range is for every force constant being 0.1 eV/Å² stiffer or softer, and a permittivity is given as over a value where a direction that carries a dipole is too flat to resolve. The permittivity between two fields is the change in electric displacement over the change in field, each applied to the relaxed cell. An axis's soft mode is the lowest transverse vibration that gives at least a tenth of the ions' permittivity along it, or else the one that gives most. Where several give about a tenth, a slight change in the forces can change which that is. A negative frequency is an imaginary one. A polar distortion is one that allows a polarisation which the ions on their ideal sites wouldn't, and may be only a dopant's off-centring. Shifts are from the nearest ideal sites, less the anions' mean shift. Their polarisation has no part from the electrons, and includes that of the atoms that move around a dopant or vacancy, which isn't ferroelectricity. Space groups hold within 0.012 Å, and coordinations are Hoppe's effective ones. A cell's framework is the bonds of the cations on Ti's sites, up to 1.3 times each one's mean length. The cell counts as its phase while it keeps most of the ideal framework's bonds, gains few others, and keeps roughly its shape, so it may be tilted, distorted, or rebuilt around a dopant.", "known_errors": ["Against measurements, where the first method is judged by marks that were set beforehand. In these checks alone, a cell with any polar distortion counts as having a 1/ε of 0, since none of the measured crystals is ferroelectric.", "1/ε of rutile, anatase, SnO₂ and GeO₂ at room temperature, in r²SCAN+rVV10, PBEsol and the LDA: 7 values are off by a mean 27%, 31% and 21%, or with signs −23%, −31% and −19% (mark 20%). That misses.", "1/ε of rutile, titanates and BaZrO₃ under 50 K, in r²SCAN+rVV10, PBEsol and the LDA: 6 values are off by a mean 32%, 49% and 31%, or with signs −27%, −49% and −2.7% (mark 20%). That misses.", "1/ε between undoped oxides or their axes, in r²SCAN+rVV10, PBEsol and the LDA: 20 changes are off by 23%, 24% and 26% of their mean size (mark 50%); the sign is right in 20, 20 and 20 of 20 (mark 80%). That passes. Scored again afterwards, with each polar cell's own permittivity: 20 changes are off by 24%, 26% and 26% of their mean size; the sign is right in 20, 19 and 20 of 20.", "1/ε with doping or alloying, in rutile, perovskites and MgO, where Al in rutile has only a sign, in r²SCAN+rVV10, PBEsol and the LDA: 7 changes are off by 132%, 122% and 136% of their mean size (mark 50%); the sign is right in 8, 5 and 7 of 10 (mark 80%). That misses. Scored again afterwards, with each polar cell's own permittivity: 7 changes are off by 62%, 72% and 63% of their mean size; the sign is right in 8, 6 and 7 of 10.", "SrTiO₃'s permittivity between ±1 MV/cm at room temperature, from a fit that is probably extrapolated, and which of two directions in rutile a field lowers more, in r²SCAN+rVV10, PBEsol and the LDA: 1 value is off by 39%, 54% and 17%, or with signs 39%, 54% and 17% (mark 30%); the sign is right in 1, 1 and 1 of 1 (mark 100%). That misses.", "Undoped oxides' soft modes at room temperature, in r²SCAN+rVV10, PBEsol and the LDA: 11 values are off by a mean 17%, 27% and 15%, or with signs −14%, −27% and −9% (mark 15%). That misses.", "Undoped oxides' lattice constants at room temperature, in r²SCAN+rVV10, PBEsol and the LDA: 12 values are off by a mean 0.2%, 0.3% and 1.2%, or with signs −0.2%, −0.3% and −1.2% (mark 0.5%). That passes.", "Undoped oxides' optical permittivity, which for the first method is PBEsol's on its structure, in r²SCAN+rVV10, PBEsol and the LDA: 7 values are off by a mean 15%, 16% and 15%, or with signs 15%, 16% and 15% (mark 10%). That misses.", "Undoped oxides' gaps, mostly optical ones, in HSE06, the dielectric-dependent hybrid, r²SCAN+rVV10, PBEsol and the LDA: 18 values are off by a mean 8%, 6%, 29%, 42% and 40%, or with signs −2.6%, 3.0%, −29%, −42% and −40% (mark 10%); 11 changes are off by 38%, 20%, 38%, 48% and 43% of their mean size (mark 50%); the sign is right in 10, 11, 10, 9 and 10 of 11 (mark 80%). That passes.", "A ferroelectric cell's permittivity is that of one frozen domain. So a dopant or strain that makes it more polar can lower it here, and yet raise it at room temperature, by bringing the Curie point nearer. No such permittivity has a check against measurements.", "A finer k-mesh moved a soft mode's force constant by up to 0.1 eV/Å² in rutile, anatase and SrTiO₃, which is about 3% of a permittivity of 100, and 30% of one of 1,000. Equivalent axes can differ by as much. Four cases were repeated whole on finer meshes, which moved their gaps by under 1%.", "In the first 63 repeats in Quantum ESPRESSO, with other potentials, PBEsol's 1/ε differed by a median 3%. Soft crystals differed more: KTaO₃'s permittivity was about 330 here and 2,500 there, and BaO's 109 and 75.", "A doped cell is one arrangement, and not an average over them. So the arrangement, and the cell's shape, can decide the sign of a change, and of a trend with the share.", "The learned potential slightly favours polar forms. Of the first 135 cells that were searched again from another seed, two ended lower, by 1 and 4 meV per formula unit. "], "doubts": ["Some of these results are doubtful; see the notes after them."], "static_permittivity_along_a_b_c": {"r²SCAN+rVV10": [55.3, 35.8, 26.2], "PBEsol": [63.9, 36.0, 28.0], "LDA": [57.1, 41.1, 27.4]}, "mean_static_permittivity": {"r²SCAN+rVV10": 39.1, "PBEsol": 42.6, "LDA": 41.8}, "principal_static_permittivities": {"r²SCAN+rVV10": [22.7, 38.3, 56.2], "PBEsol": [23.9, 39.2, 64.7], "LDA": [26.7, 40.7, 58.1]}, "optical_permittivity_along_a_b_c": {"PBEsol on the r²SCAN+rVV10 structure": [5.65, 5.09, 5.34], "PBEsol": [5.64, 5.09, 5.35], "LDA": [5.69, 5.17, 5.46]}, "along a (the most polarisable axis in PBEsol)": {"static_permittivity's_numerical_range": {"r²SCAN+rVV10": [52.0, 60.3], "PBEsol": [58.8, 73.2], "LDA": [52.3, 66.5]}, "permittivity_between_fields_of_±1_MV_per_cm": {"r²SCAN+rVV10": 54.5, "PBEsol": 61.1, "LDA": 56.6}, "polarisation_gained_in_each_field_uC_per_cm2": {"r²SCAN+rVV10": [4.74, 4.74], "PBEsol": [5.32, 5.32], "LDA": [4.93, 4.93]}, "energy_stored_in_each_field_J_per_cm3": {"r²SCAN+rVV10": [2.36, 2.36], "PBEsol": [2.59, 2.59], "LDA": [2.43, 2.43]}}, "soft_mode_along_a_b_c_per_cm": {"r²SCAN+rVV10": [88, 88, 145], "PBEsol": [82, 92, 142], "LDA": [80, 91, 151]}, "its_share_of_the_ions'_permittivity": {"r²SCAN+rVV10": [0.24, 0.14, 0.13], "PBEsol": [0.35, 0.25, 0.13], "LDA": [0.32, 0.37, 0.21]}, "the_cell's_lowest_and_highest_optical_vibration_per_cm": {"PBEsol": [52, 829]}, "gap_eV": {"r²SCAN+rVV10": 2.9, "PBEsol": 2.5, "LDA": 2.55, "HSE06": 4.07, "dielectric-dependent hybrid": 4.22}, "dielectric-dependent_hybrid's_share_of_exact_exchange": 0.187, "space_group": {"r²SCAN+rVV10": "P-1", "PBEsol": "P-1", "LDA": "P-1"}, "a_b_c_A": {"r²SCAN+rVV10": [3.741, 3.661, 10.804], "PBEsol": [3.744, 3.66, 10.774], "LDA": [3.719, 3.608, 10.693]}, "angles_deg": {"r²SCAN+rVV10": [99.0, 89.9, 89.4], "PBEsol": [98.9, 89.8, 89.4], "LDA": [99.6, 90.0, 89.8]}, "volume_per_formula_unit_A3": {"r²SCAN+rVV10": 36.53, "PBEsol": 36.46, "LDA": 35.37}, "mean_polar_shift_of_Ti_along_a_b_c_A": {"r²SCAN+rVV10": [0.0, 0.0, 0.0], "PBEsol": [0.0, 0.0, 0.0], "LDA": [0.0, 0.0, 0.0]}, "what_explains_them_in_r²SCAN+rVV10": {"by_element": {"Ti": {"mean_bond_A": 1.903, "shortest_bond_A": 1.838, "coordination": 5.3, "largest_shift_A": 0.63, "mean_PBEsol_born_charge_along_a_b_c_e": [6.02, 5.73, 5.55]}, "Y": {"mean_bond_A": 2.313, "shortest_bond_A": 2.205, "coordination": 6.7, "largest_shift_A": 0.67, "mean_PBEsol_born_charge_along_a_b_c_e": [4.28, 3.92, 4.03]}, "O": {"largest_shift_A": 1.06, "mean_PBEsol_born_charge_along_a_b_c_e": [-3.06, -2.51, -2.84]}, "F": {"largest_shift_A": 0.87, "mean_PBEsol_born_charge_along_a_b_c_e": [-0.91, -3.51, -0.82]}}, "framework's_bonds": {"ideal": 48, "lost": 2, "new": 2}, "valence_edge": {"over_the_mean_potential_at_the_oxygen_cores_eV": 122.05, "elements'_shares": {"O": 0.97}}, "conduction_edge": {"over_the_mean_potential_at_the_oxygen_cores_eV": 124.94, "elements'_shares": {"Ti": 0.98}}}, "changes": {"from": "anatase TiO₂, stress-free", "1000 over the mean static permittivity": {"r²SCAN+rVV10": 4.6, "PBEsol": 4.2, "LDA": 1.5, "methods_agree_on_the_sign": "yes"}, "the permittivity between fields of ±1 MV/cm along the most polarisable axis": {"r²SCAN+rVV10": -2.8, "PBEsol": -1.5, "LDA": 3.5, "methods_agree_on_the_sign": "no"}, "the gap, in eV": {"r²SCAN+rVV10": 0.35, "PBEsol": 0.36, "LDA": 0.44, "HSE06": 0.38, "dielectric-dependent hybrid": 0.72, "methods_agree_on_the_sign": "yes"}}, "r²SCAN+rVV10_structure": {"cell_A": [[3.76, 3.667, -0.308], [3.722, -3.629, 0.317], [-0.013, 0.78, -10.776]], "fractional_positions": {"Ti": "0.0147 0.4871 0.5138; 0.5395 0.9683 0.5093; 0.3340 0.1619 0.2301; 0.9160 0.0881 0.0199; 0.2353 0.7629 0.7362; 0.7105 0.2817 0.7407", "Y": "0.8438 0.6593 0.2421; 0.4062 0.5907 0.0079", "O": "0.1017 0.3694 0.3382; 0.9528 0.5500 0.7014; 0.5161 0.9835 0.3349; 0.0977 0.3585 0.0914; 0.5176 0.9852 0.6995; 0.1523 0.8915 0.1586; 0.2972 0.7000 0.5486; 0.1483 0.8806 0.9118; 0.4323 0.5089 0.7926; 0.7324 0.2648 0.5505; 0.6806 0.8658 0.0822; 0.8177 0.7411 0.4574; 0.7339 0.2665 0.9151; 0.5694 0.3842 0.1678", "F": "0.0108 0.0532 0.7181; 0.2392 0.1968 0.5319"}}, "notes_on_the_results": {"doubts": ["The anatase cell is partly rebuilt, since its framework has 2 bonds that the ideal phase lacks."]}, "run_times": ["a search with the learned potential PET-MAD (24 atoms): 290 s on 16 vCPUs (AMD EPYC).", "a search with the learned potential PET-MAD (24 atoms): 470 s on 32 vCPUs (AMD EPYC).", "PBEsol relaxation in VASP, 2 runs (24 atoms): 125 to 210 s each on 16 vCPUs (AMD EPYC).", "PBEsol forces on displaced atoms in VASP, 3 runs (24 atoms): 967 to 1,276 s each on 16 vCPUs (Intel Xeon).", "r²SCAN+rVV10 relaxation in VASP (24 atoms): 829 s on 16 vCPUs (AMD EPYC).", "PBEsol permittivity and Born charges by perturbation theory in VASP, 2 runs (24 atoms): 801 to 1,117 s each on 16 vCPUs (AMD EPYC, Intel Xeon).", "r²SCAN+rVV10 forces on displaced atoms in VASP, 3 runs (24 atoms): 953 to 964 s each on 16 vCPUs (AMD EPYC, Intel Xeon).", "r²SCAN+rVV10 relaxation under constant forces in VASP (24 atoms): 867 s on 16 vCPUs (AMD EPYC).", "r²SCAN+rVV10 levels on a fine mesh in VASP (24 atoms): 489 s on 16 vCPUs (AMD EPYC).", "PBEsol relaxation under constant forces in VASP (24 atoms): 183 s on 16 vCPUs (AMD EPYC).", "PBEsol levels on a fine mesh in VASP, 2 runs (24 atoms): 260 to 305 s each on 16 vCPUs (AMD EPYC, Intel Xeon).", "LDA relaxation in VASP (24 atoms): 396 s on 16 vCPUs (AMD EPYC).", "LDA forces on displaced atoms in VASP, 4 runs (24 atoms): 87 to 863 s each on 16 vCPUs (Intel Xeon).", "LDA permittivity and Born charges by perturbation theory in VASP (24 atoms): 906 s on 16 vCPUs (AMD EPYC).", "LDA relaxation under constant forces in VASP (24 atoms): 210 s on 16 vCPUs (AMD EPYC).", "LDA levels on a fine mesh in VASP (24 atoms): 192 s on 16 vCPUs (Intel Xeon).", "HSE06 single point in VASP (24 atoms): 776 s on 32 vCPUs (AMD EPYC).", "dielectric-dependent hybrid single point in VASP (24 atoms): 863 s on 32 vCPUs (AMD EPYC)."]}